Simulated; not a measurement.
{"material": "amorphous Si₁₆Sb₁₀Te₅₇Se₁₇", "family": "selector and phase-change alloys", "design": {"base": "Te", "second": "Se", "second_percent": 17, "third": "Si", "third_percent": 16, "fourth": "Sb", "fourth_percent": 10}, "nominal_atomic_percent": {"Sb": 10.0, "Se": 17.0, "Si": 16.0, "Te": 57.0}, "method": "One cell of this glass, which learned potentials quenched from the melt and DFT then relaxed. One cell's values scatter about the glass's. The melts were cooled under a load, which was chosen to bring six trial glasses near their measured densities. So fast a quench leaves more disorder than a real glass has, and the composition may really crystallise or unmix. VASP then calculated the cells in r²SCAN+rVV10 at one k-point, without spin. A cell counts as relaxed if no force is over 0.15 eV/Å. A learned potential proposes how the ions follow a strain or a field, and directions in which it slides are pinned. That can leave one cell's modulus a fifth too high. The moduli are Voigt's averages, an upper bound. Neighbours are counted within 0.4 Å of the sum of their covalent radii but not across four-membered rings, and their means are over the atoms. The mean bond length averages each kind of bond's median. The formation energy is from the elements' crystals and molecules, whose runs had their own cutoff and k-meshes, with no correction. The electrons' responses are plain r²SCAN's. The spectrum is of independent electrons on a finer mesh, with the empty bands raised by HSE06's shift. Tauc's line is fitted where α is 100,000 to 400,000 per cm. The index is at 1550 nm, from that spectrum alone. The index leaves out the defects' absorption, below the Tauc gap or under 0.25 eV in r²SCAN. A nearly gapless cell's index can be a fifth from the others'.", "check_against_measurements": {"summary": "Against measurements on chalcogenide films and glasses, this method's mean error, and its root-mean-square error in a change, were: density 3% low and 4% (32 cases, and 1 with no value); Young's modulus 14% low and 20% (32 cases); index 7% high and 11% (18 cases); dielectric constant κ 4% high and 24% (8 cases, and 2 with no value); Tauc gap 22% low and 29% (27 cases). Over amorphous materials of all sorts, they were 1% high and 2% for 50 bond lengths, and 1% high and 13% for 53 coordination numbers. Between like materials the Tauc gap did no better than predicting no change. There were too few cases to judge dielectric constant κ. No formation energy or thermal conductivity was compared.", "properties": {"density": {"bar": "met", "least_change_taken_as_resolved": "10%"}, "Young's modulus": {"bar": "missed, with an error in a change of 20%, against a bar of 13% and 44% for predicting no change", "least_change_taken_as_resolved": "22%"}, "refractive index": {"bar": "missed, with an error in a change of 11%, against a bar of 3.5% and 22% for predicting no change", "least_change_taken_as_resolved": "13%"}, "mean bond length": {"bar": "missed, with an error in a change of 2.7% among films, against a bar of 2% and 22% for predicting no change", "least_change_taken_as_resolved": "4%"}, "mean coordination number": {"bar": "missed, with an error in a change of 13% (15% among films), against a bar of 10% and 69% for predicting no change", "least_change_taken_as_resolved": "17%"}}, "failed": {"Tauc gap, between like materials": "an error in a change of 29%, against a bar of 9% and 24% for predicting no change"}}, "atoms_in_the_cell": {"Sb": 10, "Se": 17, "Si": 16, "Te": 57}, "density_g_per_cm3": 4.905, "youngs_modulus_gpa": 18.509, "mean_coordination": 2.54, "mean_bond_length_angstrom": 2.632, "formation_energy_ev_per_atom": -0.062, "refractive_index": 3.434, "tauc_gap_ev": 0.944, "bulk_modulus_gpa": 14.141, "shear_modulus_gpa": 7.219, "electronic_dielectric_constant": 11.246, "hse06_gap_between_levels_at_gamma_ev": 1.074, "failures": [], "structure_from_the_learned_potential": {"cubic_cell_side_angstrom": 15.096, "positions_angstrom": {"Sb": [[5.721, 1.24, 5.902], [4.138, 1.479, 1.403], [14.929, 11.327, 9.966], [12.203, 9.831, 13.203], [2.568, 8.879, 8.129], [3.166, 1.881, 12.039], [4.009, 6.812, 12.507], [7.123, 2.094, 9.556], [4.941, 13.428, 11.279], [9.088, 10.052, 9.132]], "Se": [[2.376, 5.724, 6.337], [13.645, 6.13, 6.839], [5.308, 0.576, 12.581], [11.008, 14.372, 0.222], [15.07, 8.589, 8.537], [9.135, 1.219, 13.087], [4.299, 3.378, 10.115], [4.058, 9.214, 11.374], [9.461, 2.352, 1.749], [6.143, 9.705, 5.28], [11.359, 11.384, 2.559], [13.645, 1.93, 1.524], [0.341, 6.449, 3.576], [12.665, 3.165, 9.007], [7.62, 10.808, 2.066], [12.828, 8.511, 0.326], [0.36, 3.861, 14.321]], "Si": [[0.231, 7.692, 10.645], [7.072, 11.51, 4.207], [9.186, 0.658, 0.222], [5.88, 8.988, 10.05], [0.24, 5.3, 5.556], [11.116, 0.048, 13.16], [13.313, 3.033, 14.631], [4.039, 7.989, 1.086], [10.419, 3.138, 8.478], [7.736, 1.281, 2.83], [8.046, 8.467, 5.419], [12.894, 3.964, 6.876], [9.766, 10.05, 1.607], [2.334, 7.136, 4.508], [0.711, 2.266, 0.867], [13.09, 10.549, 1.326]], "Te": [[8.9, 12.767, 10.328], [7.104, 5.485, 0.553], [10.394, 7.64, 2.193], [11.419, 13.197, 11.524], [2.344, 9.515, 5.368], [8.211, 7.236, 7.628], [0.717, 13.243, 5.784], [10.525, 3.861, 6.059], [13.851, 11.373, 5.999], [2.464, 11.623, 8.866], [2.201, 3.066, 2.693], [3.499, 13.964, 2.513], [2.02, 5.913, 10.608], [5.978, 2.984, 3.319], [1.369, 11.22, 0.719], [13.094, 1.513, 12.623], [15.072, 0.14, 9.467], [9.554, 10.383, 14.227], [13.686, 5.978, 11.394], [12.295, 14.581, 4.008], [6.77, 3.53, 7.141], [4.344, 6.491, 3.103], [7.175, 12.55, 12.801], [3.105, 12.158, 13.255], [6.112, 11.121, 8.802], [6.719, 4.002, 13.399], [8.381, 0.468, 5.146], [5.596, 6.977, 8.456], [2.183, 7.424, 14.579], [3.724, 10.283, 2.116], [14.989, 10.153, 2.88], [0.235, 13.628, 11.645], [11.185, 7.223, 11.571], [10.288, 4.664, 12.655], [15.039, 14.345, 3.381], [6.232, 8.043, 14.859], [14.75, 2.846, 5.536], [11.632, 4.779, 0.055], [8.0, 8.657, 11.376], [8.948, 4.615, 9.879], [5.317, 11.292, 14.666], [12.39, 0.114, 6.589], [7.098, 14.654, 1.1], [9.588, 0.816, 8.859], [11.911, 9.707, 9.733], [13.717, 12.18, 14.622], [8.195, 6.726, 3.59], [1.817, 0.231, 14.983], [3.957, 3.797, 13.961], [0.37, 9.648, 12.206], [12.235, 12.663, 7.883], [2.774, 15.06, 8.717], [2.844, 2.643, 8.141], [5.105, 13.087, 4.67], [9.025, 12.466, 5.489], [10.135, 9.806, 5.68], [5.893, 14.747, 8.391]]}}, "structure_relaxed_by_dft": {"cubic_cell_side_angstrom": 15.156, "positions_angstrom": {"Sb": [[5.807, 1.168, 5.972], [4.193, 1.41, 1.417], [15.079, 11.452, 9.956], [12.116, 10.854, 13.212], [2.407, 8.89, 8.015], [3.0, 2.047, 12.112], [4.041, 6.817, 12.557], [7.126, 1.927, 9.747], [4.657, 13.651, 11.127], [9.251, 9.097, 9.113]], "Se": [[2.26, 5.771, 6.254], [13.47, 6.258, 6.357], [5.119, 0.631, 12.556], [11.236, 14.624, 0.351], [14.985, 8.52, 8.569], [9.277, 1.29, 13.274], [4.294, 3.42, 10.197], [4.078, 9.239, 11.41], [9.532, 2.434, 1.894], [6.237, 9.751, 5.38], [11.351, 11.61, 2.612], [13.722, 2.083, 1.641], [0.424, 6.423, 3.358], [12.699, 3.45, 8.983], [7.611, 10.712, 2.184], [12.68, 8.944, 0.097], [0.427, 3.997, 14.586]], "Si": [[0.233, 7.821, 10.717], [7.189, 11.548, 4.298], [9.352, 0.745, 0.354], [5.959, 8.929, 10.226], [0.157, 5.35, 5.362], [11.307, 0.137, 13.316], [13.439, 3.158, 14.777], [4.11, 8.001, 1.034], [10.453, 3.142, 8.558], [7.878, 1.254, 2.971], [8.125, 8.48, 5.339], [12.837, 4.096, 6.776], [9.801, 10.302, 1.554], [2.357, 7.134, 4.402], [0.754, 2.343, 1.011], [13.1, 10.756, 1.389]], "Te": [[8.591, 12.207, 10.376], [7.162, 5.423, 0.493], [10.506, 7.872, 1.881], [11.414, 13.445, 11.621], [2.366, 9.509, 5.271], [7.992, 6.919, 7.404], [0.635, 13.249, 5.595], [10.432, 3.819, 6.107], [13.748, 11.415, 5.736], [2.416, 11.674, 8.6], [2.344, 3.04, 2.805], [3.553, 13.982, 2.529], [1.996, 5.982, 10.661], [6.068, 2.906, 3.495], [1.391, 11.193, 0.683], [13.303, 1.581, 12.788], [15.088, 0.328, 9.637], [9.52, 11.007, 14.3], [14.186, 5.905, 11.755], [12.21, 14.908, 4.172], [6.815, 3.419, 7.339], [4.454, 6.567, 3.096], [7.074, 13.024, 12.585], [3.115, 12.381, 13.409], [6.362, 11.096, 8.979], [6.713, 3.922, 13.4], [8.51, 0.378, 5.28], [5.425, 7.126, 8.453], [2.216, 7.463, 14.613], [3.875, 10.411, 1.892], [14.992, 10.193, 2.908], [0.424, 13.678, 11.661], [11.492, 6.887, 12.268], [10.228, 4.352, 12.483], [14.883, 14.479, 3.303], [6.31, 7.996, 14.882], [14.74, 2.908, 5.551], [11.693, 4.885, 15.108], [7.97, 8.175, 11.497], [8.946, 4.67, 9.919], [5.391, 11.391, 14.652], [12.542, 0.089, 6.799], [7.352, 14.645, 1.228], [9.724, 0.822, 9.119], [11.601, 7.573, 9.553], [13.849, 12.511, 14.844], [8.39, 6.836, 3.464], [1.827, 0.311, 15.108], [3.978, 3.829, 14.079], [0.435, 9.797, 12.22], [12.376, 12.625, 7.866], [2.564, 0.11, 8.641], [2.841, 2.789, 8.178], [5.234, 13.191, 4.665], [9.162, 12.471, 5.61], [10.231, 9.738, 5.854], [5.981, 14.713, 8.556]]}}, "run_times": ["melt and quench on a learned NEP in LAMMPS, and an anneal on PET-MAD-S 1.6, 6 runs (100 atoms): 1,030 to 1,109 s each on 4 vCPUs (AMD EPYC).", "r²SCAN+rVV10 relaxation in VASP, 6 runs (100 atoms): 991 to 1,786 s each on 16 vCPUs (AMD EPYC, Intel Xeon).", "r²SCAN response to a field in VASP, with no result, 2 runs: 128 to 6,574 s each on 16 vCPUs (AMD EPYC, Intel Xeon).", "r²SCAN+rVV10 elastic constants in VASP, 6 runs (100 atoms): 995 to 2,344 s each on 16 vCPUs (AMD EPYC, Intel Xeon).", "HSE06 levels in VASP, 4 runs (100 atoms): 193 to 263 s each on 16 vCPUs (AMD EPYC, Intel Xeon).", "r²SCAN optical spectrum in VASP, 4 runs (100 atoms): 819 to 1,725 s each on 16 vCPUs (AMD EPYC).", "r²SCAN response to a field in VASP, 2 runs (100 atoms): 4,127 to 8,088 s each on 16 vCPUs (AMD EPYC, Intel Xeon).", "r²SCAN+rVV10 force constants in VASP (100 atoms): 545 s on 16 vCPUs (Intel Xeon)."]}